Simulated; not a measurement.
{"material": "amorphous Hf₄₃Al₃₂Ti₂₅ oxide", "family": "amorphous high-κ oxides", "design": {"base": "Hf", "second": "Al", "second_percent": 32, "third": "Ti", "third_percent": 25, "fourth": null, "fourth_percent": 0, "nitrogen": 0}, "nominal_atomic_percent": {"Al": 11.27, "Hf": 15.14, "O": 64.79, "Ti": 8.8}, "method": "One cell of this glass, which learned potentials quenched from the melt and DFT then relaxed. One cell's values scatter about the glass's. Springs kept the hot anions from pairing. So fast a quench leaves more disorder than a real glass has, and the composition may really crystallise or unmix. VASP then calculated the cells in r²SCAN+rVV10 at one k-point, without spin. A cell counts as relaxed if no force is over 0.15 eV/Å. A learned potential proposes how the ions follow a strain or a field, and directions in which it slides are pinned. That can leave one cell's modulus a fifth too high. The moduli are Voigt's averages, an upper bound. Neighbours are counted within 1.32 times the cation's usual distance to its three nearest anions, and their means are over the cations. The mean bond length averages each kind of bond's median. The formation energy is from the elements' crystals and molecules, whose runs had their own cutoff and k-meshes, with no correction. The electrons' responses are plain r²SCAN's. The spectrum is of independent electrons on a finer mesh, with the empty bands raised by HSE06's shift. Tauc's line is fitted where α is 30,000 to 200,000 per cm, and no gap is given where it ends well below the cells' lowest transitions. The index is at 633 nm, from ε∞ in a finite field, with that spectrum's dispersion.", "check_against_measurements": {"summary": "Against measurements on dense films and bulk glasses of oxides and oxynitrides, this method's mean error, and its root-mean-square error in a change, were: density 1% low and 5% (45 cases); Young's modulus 18% low and 21% (29 cases); index 1% high and 3% (34 cases); dielectric constant κ 3% low and 37% (76 cases); Tauc gap 13% low and 23% (31 cases, and 1 with no value). Over amorphous materials of all sorts, they were 1% high and 2% for 50 bond lengths, and 1% high and 13% for 53 coordination numbers. No formation energy or thermal conductivity was compared.", "properties": {"density": {"bar": "met", "least_change_taken_as_resolved": "12%"}, "Young's modulus": {"bar": "missed, with an error in a change of 21% (23% among films), against a bar of 11% and 64% for predicting no change", "least_change_taken_as_resolved": "26%"}, "refractive index": {"bar": "missed, with an error in a change of 4.1% among films, against a bar of 3.5% and 19% for predicting no change", "least_change_taken_as_resolved": "7%"}, "dielectric constant κ": {"bar": "missed, with an error in a change of 37% (45% among films), against a bar of 15% and 90% for predicting no change", "least_change_taken_as_resolved": "57%"}, "Tauc gap": {"bar": "missed, with an error in a change of 23%, against a bar of 9% and 39% for predicting no change", "least_change_taken_as_resolved": "26%"}, "mean bond length": {"bar": "missed, with an error in a change of 2.7% among films, against a bar of 2% and 22% for predicting no change", "least_change_taken_as_resolved": "4%"}, "mean coordination number": {"bar": "missed, with an error in a change of 13% (15% among films), against a bar of 10% and 69% for predicting no change", "least_change_taken_as_resolved": "17%"}}}, "atoms_in_the_cell": {"Al": 12, "Hf": 15, "O": 66, "Ti": 9}, "density_g_per_cm3": 6.323, "youngs_modulus_gpa": 150.051, "mean_coordination": 5.639, "mean_bond_length_angstrom": 1.982, "formation_energy_ev_per_atom": -3.458, "bulk_modulus_gpa": 130.656, "shear_modulus_gpa": 57.333, "failures": [], "structure_from_the_learned_potential": {"cubic_cell_side_angstrom": 10.581, "positions_angstrom": {"Al": [[2.051, 2.688, 4.181], [7.294, 8.703, 1.463], [1.188, 8.268, 3.794], [9.396, 10.148, 2.549], [6.157, 5.361, 1.508], [0.805, 3.882, 6.261], [4.839, 2.252, 4.192], [3.205, 4.148, 8.659], [7.75, 8.239, 4.533], [5.157, 2.988, 7.331], [6.735, 3.082, 10.486], [2.68, 0.103, 5.789]], "Hf": [[1.102, 6.815, 7.243], [6.104, 0.611, 8.831], [8.253, 3.604, 7.314], [6.166, 10.352, 5.819], [9.595, 5.897, 4.474], [3.423, 3.315, 1.4], [0.562, 5.797, 1.59], [4.257, 7.799, 5.382], [0.353, 4.024, 9.275], [2.353, 1.025, 9.08], [1.585, 0.401, 1.663], [3.057, 5.559, 3.842], [8.497, 9.078, 7.987], [9.663, 0.527, 10.231], [3.871, 7.943, 1.46]], "O": [[10.176, 8.052, 7.034], [8.492, 2.472, 3.103], [7.702, 6.514, 4.673], [7.216, 6.95, 1.139], [5.255, 3.856, 0.737], [8.095, 1.832, 6.264], [10.578, 5.482, 6.139], [0.53, 9.399, 2.542], [8.515, 9.888, 0.907], [7.021, 5.244, 6.994], [9.542, 0.282, 4.265], [2.011, 0.525, 7.293], [2.086, 4.25, 5.037], [4.108, 9.702, 6.099], [6.046, 0.987, 4.394], [10.177, 1.013, 1.603], [4.677, 6.265, 2.07], [0.009, 4.038, 0.692], [0.58, 1.975, 9.529], [3.683, 2.486, 8.342], [3.263, 9.891, 1.895], [5.521, 3.372, 5.586], [7.787, 7.295, 8.787], [3.101, 7.816, 3.535], [2.423, 4.079, 10.19], [8.463, 2.267, 0.092], [10.206, 3.249, 7.473], [4.185, 10.344, 9.332], [6.349, 9.438, 7.886], [8.032, 9.013, 3.028], [3.207, 1.521, 4.867], [0.389, 2.552, 5.028], [6.349, 5.538, 9.822], [5.982, 8.586, 4.713], [8.961, 4.736, 9.09], [1.251, 10.237, 10.381], [5.613, 9.278, 1.327], [8.506, 4.112, 5.264], [3.143, 1.466, 0.45], [2.152, 8.276, 8.5], [4.701, 1.667, 2.417], [4.867, 5.941, 4.87], [9.912, 7.982, 4.497], [0.964, 6.475, 3.504], [4.793, 7.388, 7.385], [1.782, 4.518, 7.685], [9.843, 6.92, 0.448], [8.074, 9.313, 5.917], [6.623, 2.874, 8.6], [5.98, 1.373, 0.122], [9.932, 10.537, 7.144], [2.463, 6.885, 5.793], [9.641, 4.95, 2.729], [5.457, 1.226, 7.071], [4.653, 4.725, 7.904], [8.093, 0.295, 8.949], [1.449, 9.57, 5.077], [0.725, 6.282, 9.176], [7.692, 4.4, 0.891], [1.841, 7.501, 0.884], [6.494, 4.625, 3.168], [3.861, 3.65, 3.461], [1.844, 2.218, 2.521], [4.326, 7.652, 10.044], [2.331, 4.945, 2.031], [9.906, 9.075, 9.487]], "Ti": [[8.212, 6.172, 10.176], [9.117, 2.081, 4.776], [6.506, 4.9, 4.85], [9.064, 3.277, 1.592], [3.985, 8.588, 8.624], [5.969, 6.078, 8.178], [0.73, 8.002, 10.02], [4.708, 0.445, 1.185], [10.162, 9.662, 5.704]]}}, "structure_relaxed_by_dft": {"cubic_cell_side_angstrom": 10.563, "positions_angstrom": {"Al": [[2.054, 2.696, 4.168], [7.286, 8.692, 1.471], [1.164, 8.264, 3.781], [9.376, 10.156, 2.545], [6.151, 5.352, 1.5], [0.791, 3.857, 6.258], [4.837, 2.271, 4.201], [3.203, 4.14, 8.666], [7.813, 8.224, 4.534], [5.141, 2.995, 7.326], [6.729, 3.06, 10.48], [2.687, 0.108, 5.766]], "Hf": [[1.113, 6.802, 7.215], [6.054, 0.612, 8.814], [8.222, 3.59, 7.3], [6.195, 10.358, 5.797], [9.576, 5.856, 4.471], [3.416, 3.32, 1.405], [0.568, 5.773, 1.594], [4.27, 7.818, 5.328], [0.343, 4.007, 9.247], [2.352, 1.0, 9.064], [1.579, 0.411, 1.641], [3.034, 5.562, 3.87], [8.457, 9.052, 7.983], [9.636, 0.525, 10.186], [3.857, 7.927, 1.441]], "O": [[10.17, 8.053, 7.025], [8.463, 2.447, 3.089], [7.691, 6.494, 4.666], [7.237, 6.93, 1.175], [5.253, 3.844, 0.741], [8.057, 1.812, 6.252], [10.548, 5.467, 6.151], [0.52, 9.397, 2.531], [8.505, 9.874, 0.897], [6.999, 5.245, 6.989], [9.534, 0.286, 4.266], [2.012, 0.544, 7.259], [2.058, 4.245, 5.042], [4.124, 9.708, 6.057], [6.066, 1.019, 4.373], [10.152, 1.039, 1.59], [4.676, 6.259, 2.044], [0.01, 4.031, 0.679], [0.586, 1.965, 9.519], [3.692, 2.475, 8.365], [3.259, 9.878, 1.901], [5.502, 3.386, 5.589], [7.762, 7.278, 8.783], [3.089, 7.805, 3.514], [2.416, 4.08, 10.194], [8.443, 2.26, 0.078], [10.174, 3.222, 7.457], [4.149, 10.311, 9.288], [6.325, 9.422, 7.86], [8.005, 9.042, 3.033], [3.209, 1.526, 4.853], [0.381, 2.541, 5.011], [6.333, 5.547, 9.828], [6.024, 8.566, 4.724], [8.931, 4.725, 9.064], [1.252, 10.21, 10.351], [5.599, 9.243, 1.31], [8.496, 4.092, 5.26], [3.144, 1.461, 0.452], [2.153, 8.241, 8.473], [4.699, 1.687, 2.43], [4.866, 5.948, 4.834], [9.848, 7.967, 4.498], [0.937, 6.474, 3.511], [4.788, 7.378, 7.335], [1.782, 4.474, 7.677], [9.834, 6.906, 0.439], [8.086, 9.308, 5.93], [6.602, 2.872, 8.589], [5.957, 1.367, 0.128], [9.93, 10.537, 7.177], [2.477, 6.855, 5.764], [9.638, 4.893, 2.732], [5.446, 1.237, 7.044], [4.643, 4.725, 7.903], [8.051, 0.285, 8.935], [1.457, 9.548, 5.068], [0.721, 6.249, 9.142], [7.695, 4.386, 0.878], [1.845, 7.468, 0.876], [6.474, 4.598, 3.152], [3.836, 3.651, 3.476], [1.839, 2.224, 2.509], [4.334, 7.622, 10.004], [2.324, 4.944, 2.053], [9.888, 9.055, 9.459]], "Ti": [[8.185, 6.132, 10.169], [9.087, 2.075, 4.768], [6.48, 4.914, 4.829], [9.076, 3.242, 1.591], [3.977, 8.557, 8.583], [5.953, 6.091, 8.171], [0.702, 7.963, 10.008], [4.705, 0.449, 1.219], [10.161, 9.665, 5.737]]}}, "run_times": ["melt and quench on the learned potential PET-MAD-S 1.6 (with VASP's single points, to correct its pressure), 6 runs (97 to 102 atoms): 10,773 to 11,906 s each on 4 vCPUs (AMD EPYC).", "r²SCAN+rVV10 relaxation in VASP, 6 runs (97 to 102 atoms): 352 to 3,327 s each on 16 vCPUs (AMD EPYC, Intel Xeon).", "r²SCAN response to a field in VASP, 4 runs (97 to 102 atoms): 1,073 to 1,640 s each on 16 vCPUs (AMD EPYC).", "r²SCAN+rVV10 force constants in VASP, 4 runs (97 to 102 atoms): 904 to 1,972 s each on 16 vCPUs (AMD EPYC).", "r²SCAN+rVV10 elastic constants in VASP, 5 runs (97 to 102 atoms): 872 to 1,886 s each on 16 vCPUs (AMD EPYC, Intel Xeon).", "HSE06 levels in VASP, 4 runs (97 to 102 atoms): 169 to 393 s each on 16 vCPUs (AMD EPYC, Intel Xeon).", "r²SCAN optical spectrum in VASP, 4 runs (97 to 102 atoms): 404 to 990 s each on 16 vCPUs (AMD EPYC, Intel Xeon).", "r²SCAN+rVV10 elastic constants in VASP, with no result: 3,796 s on 16 vCPUs (AMD EPYC)."]}